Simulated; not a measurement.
{"formula": "CrF3", "space_group": "R-3c", "property": "relaxed structure and ground state", "method": {"name": "rev-vdW-DF2", "program": "VASP 6.6.1", "in_general": "The crystal is relaxed with density functional theory in VASP, a plane-wave PAW code, using rev-vdW-DF2, a nonlocal van der Waals functional, with spin. DFT starts from a learned potential's guess (PET-MAD or PET-OMat) where that lies near the starting structure, and from the starting structure too where the guess goes far. A few collinear magnetic orders are tried wherever a moment survives, and the relaxation keeps the starting symmetry unless such an order lowers it. All this is at 0 K, for perfectly ordered crystals, without zero-point energy, spin–orbit coupling or a Hubbard U. VASP gives the energies, forces and stresses, and our own optimiser moves the atoms and the cell, with the stress corrected for the finite cutoff.", "caveats": ["This functional's exchange is a GGA's, which makes a magnetic insulator's gap far too narrow, or closes it. In our test rev-vdW-DF2 gave NiCl₂ 1.0 eV, where HSE06 gave 4.2."]}, "notes": ["This functional's exchange is a GGA's, which makes a magnetic insulator's gap far too narrow, or closes it. In our test rev-vdW-DF2 gave NiCl₂ 1.0 eV, where HSE06 gave 4.2."], "values": {"volume_Å3_per_atom": 11.69, "density_g_per_cm3": 3.87, "formation_energy_eV_per_atom": -2.732, "band_gap_eV": 1.76, "least_direct_gap_eV": 1.79, "magnetic_order": "antiferromagnetic", "net_spin_moment_μB_per_formula_unit": 0.0, "largest_atomic_spin_moment_μB": 2.32}, "structure": {"cell": {"a": 4.933, "c": 13.311}, "sites": [["Cr", "6b", 0, 0, 0], ["F", "18e", 0.3694, 0, 0.25]], "relaxed_in": "rev-vdW-DF2", "starting_structure": "a measured one from the Crystallography Open Database", "before_relaxation": {"space_group": "R-3c", "cell": {"a": 4.986, "c": 13.214}, "sites": [["Cr", "6b", 0, 0, 0], ["F", "18e", 0.3847, 0, 0.25]]}}, "measured": ["Measured at an unlisted temperature: a = 4.986 Å and c = 13.214 Å (Acta Crystallographica B, 2004; COD 2102652). The relaxed volume is 1.4% smaller. In the measured cell, the relaxed fractional coordinates put every atom within 0.08 Å of its measured place."], "notes_on_the_results": {"notes": ["Relaxed CrF₃: space group R-3c, 8 atoms in the primitive cell, 11.69 Å³ per atom, 3.87 g/cm³", "Neighbours: Cr has 6 F at 1.92 Å [CrF₆ octahedron]. F has 2 Cr at 1.92 Å (141° apart). The shortest Cr–Cr distance is 3.61 Å.", "Formation energy: −2.732 eV per atom, from antiferromagnetic bcc Cr (space group Im-3m) and F₂ molecules.", "Magnetism: antiferromagnetic, with no net moment. Spins are opposed in all of the Cr–Cr pairs at 3.61 Å and in none at 4.93 Å. The spins form alternating (001) layers, 2.2 Å apart. The pairs that F bridges at over 140° are Cr–F–Cr at 3.61 Å (141°), all opposed. The moments within atomic spheres, whose radii are about 0.4 of each atom's shortest bond and so grow with it, are Cr ±2.32 μB.", "This is the lowest state found from seven collinear starts. On the structure relaxed from parallel spins, rougher runs with fewer k-points give the states these energies in meV per Cr, by the share of Cr–Cr pairs that are opposed: this order (all at 3.60 Å and none at 4.90 Å), −1.6; 2/3 at 3.60 Å and 2/3 at 4.90 Å, −1.5; 1/3 at 3.60 Å and 2/3 at 4.90 Å, −0.9; parallel, 0. With each relaxed and with the full k-points, this state lies 3.6 meV per Cr below parallel spins. The list leaves out further states, from +0.9 up.", "Band gap (rev-vdW-DF2): 1.76 eV, indirect, from the zone-boundary point k = (0.5, 0, 0.5) to a point near k = (0, 0.19, 0.37). The least direct gap is 1.79 eV, at the zone-boundary point k = (0, 0.5, 1). Here k is in the reciprocal axes of the conventional cell."]}, "run_times": {"this_calculation": ["The learned potential PET-OMat, first guess at the structure, which DFT may not use (8 atoms): 12 s on 4 vCPUs (Intel Xeon).", "VASP, rev-vdW-DF2 single point, 6 runs (8 atoms): from 20 s (4×4×4 k-mesh, light settings) to 79 s (6×6×6 k-mesh, spin-polarised) on 16 vCPUs, summing to 4.2 min.", "VASP, rev-vdW-DF2 single point, 4 runs (16 atoms, 32 k-points, spin-polarised, light settings): 57 s to 7.4 min each on 32 vCPUs (Intel Xeon), summing to 11 min.", "The learned potential PET-OMat, finite-difference Hessian to precondition DFT's relaxation, 3 runs: from 11 s to 14 s (both of those: 8 atoms) on 4 vCPUs (AMD EPYC), summing to 38 s.", "VASP, rev-vdW-DF2 relaxation, 2 runs (8 atoms, 4×4×4 k-mesh, spin-polarised): 95 s (3 steps) and 4.0 min (4 steps) on 16 vCPUs (AMD EPYC).", "VASP, rev-vdW-DF2 relaxation (16 atoms, 30 k-points, spin-polarised, 4 steps): 3.7 min on 32 vCPUs (Intel Xeon).", "VASP, rev-vdW-DF2 single point with band energies (8 atoms, 6×6×6 k-mesh, bands at 223 k-points, spin-polarised): 2.9 min on 16 vCPUs (Intel Xeon).", "Together these used 11 vCPU-hours."]}}